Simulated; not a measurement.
{"formula": "Tl2CdNpCl8", "space_group": "P2/m", "property": "band gap", "method": {"name": "HSE06, without phonons or spin–orbit coupling", "program": "dft", "known_error": "We have no test on such magnets, and in our tests on four magnetic dioxides of actinides HSE06 missed the measured gap by 0.3 eV on average."}, "notes": ["The least direct gap is taken within one spin.", "Spin–orbit coupling, which is left out, may narrow this gap.", "In our tests on 202 insulators with thallium, it took 0.15 eV off the gap in the median, and up to 1.0.", "HSE06 with spin–orbit coupling isn't set up here for magnets.", "Coordinates of k are in the reciprocal axes of the conventional cell.", "The remaining notes are on the crystal's structure and ground state.", "A partly filled 5f shell has several states in r²SCAN, and a calculation can end in one that is up to 0.1 eV per atom above the lowest, with another gap and another ranking of the magnetic orders.", "The ground state's moments on neptunium are the spins alone, without the orbital moments that spin–orbit coupling brings. The real moments on neptunium, and their order, may be quite different, or they may vanish.", "r²SCAN puts the filled 5f levels of neptunium too high and the empty ones too low, so the real gap may be much wider than r²SCAN's, as it was by 1.5 to 2 eV in our tests of three dioxides.", "r²SCAN+rVV10 can choose the wrong magnetic order, or give one to a crystal that really has none."], "caution": "The crystal's structure or ground state is in some doubt; see the notes after the results.", "values": {"band_gap_eV": 2.7, "gap_type": "indirect, but nearly direct", "valence_top_at": "zone-boundary point k = (0.5, 0, 0)", "conduction_bottom_at": "zone-boundary point k = (0, 0.5, 0.5)", "least_direct_gap_eV": 2.72, "least_direct_gap_at": "zone-boundary point k = (0.5, 0, 0)", "band_gap_with_spin_orbit_eV": null}, "structure": {"cell": {"a": 6.28, "b": 8.198, "c": 7.208, "beta": 90.94}, "sites": [["Tl", "2i", 0, 0.2345, 0], ["Cd", "1g", 0.5, 0, 0.5], ["Np", "1h", 0.5, 0.5, 0.5], ["Cl", "2m", 0.3099, 0, 0.2032], ["Cl", "2n", 0.2978, 0.5, 0.1845], ["Cl", "4o", 0.2525, 0.2655, 0.6211]], "relaxed_in": "r²SCAN+rVV10", "starting_structure": "a calculated one from the Alexandria database"}, "ground_state": {"method": "r²SCAN+rVV10", "program": "dft", "energy_above_hull_meV_per_atom": 77, "band_gap_eV": 1.53, "magnetic_order": "ferromagnetic", "kind_of_order_is_decided_in_this_method": false}, "notes_on_the_results": {"notes": ["Both edges belong to the majority spin.", "The remaining notes are on the crystal's structure and ground state.", "The magnetic order is undecided, since the lowest states are too close to rank with confidence.", "The gap depends on the order: in r²SCAN+rVV10 and on the same k-points, another state, with opposed spins and no net moment, has a gap that is 0.10 eV wider.", "The magnetic order is in doubt, since the runs that ranked the orders may have filled the orbitals differently."]}, "run_times": {"this_property": ["HSE06 single point with band energies, 2 runs (12 atoms, 24 k-points, bands at 4 k-points, spin-polarised): 2.0 to 9.3 min each on 16 vCPUs (AMD EPYC).", "PBEsol+U single point, 2 runs (12 atoms, 8 k-points, spin-polarised): 17 s to 2.2 min each on 4 vCPUs (Intel Xeon).", "PBEsol+U search for the lowest filling of the orbitals (12 atoms, 8 k-points, spin-polarised, light settings): 4.7 min on 4 vCPUs (Intel Xeon).", "Together these used 3.5 vCPU-hours."]}}